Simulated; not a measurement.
{"formula": "VMoNi2", "space_group": "P4/mmm", "property": "Bader charges", "method": {"name": "r²SCAN, with Bader's analysis of the density", "program": "our DFT code", "known_error": "In our tests on over 100 crystals, our DFT code's and VASP's mean charges of an element differed by 0.01 e in the median, and by about 0.3 e at most, in perchlorates, where our DFT code's match a calculation with all the electrons."}, "notes": ["A Bader charge is not an oxidation state: in a salt it's usually smaller, and in an alloy it also counts how the atoms share the space.", "Our own script averages the atoms' charges, and gives any maximum of the density on a bond between two like atoms of a non-metal or metalloid to those atoms.", "Electrons between the atoms, as in an electride, count as an atom's unless the density has a maximum there."], "structure": {"cell": {"a": 3.609, "c": 3.757}, "sites": [["V", "1a", 0, 0, 0], ["Mo", "1c", 0.5, 0.5, 0], ["Ni", "2e", 0, 0.5, 0.5]], "relaxed_in": "r²SCAN", "starting_structure": "a calculated one from the Alexandria database"}, "values": {"mean_charges_e": {"V": 0.95, "Mo": 0.23, "Ni": -0.59}, "mean_basin_volumes_Å3": {"V": 9.6, "Mo": 14.4, "Ni": 12.4}}, "ground_state": {"method": "r²SCAN", "program": "our DFT code", "energy_above_hull_meV_per_atom": 98, "magnetic_order": "none"}, "run_times": {"this_property": ["Our DFT code, r²SCAN single point with Bader charges (4 atoms, 4,056 k-points): 21 s on 4 vCPUs (Intel Xeon)."]}}